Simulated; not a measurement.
{"series": "recombinative desorption, as the reaction changes (crystal: Si; face: (001)-2×1; cover of the other sites: H; site: neighbouring atoms of two dimers in one row; a guest atom: with one Ga atom in the nearest like top site that isn't bonded to the site)", "what_changes": "the reaction", "about": "These values are gathered from the members' own records, and the series may have further members that aren't given here. A pair of members is compared in the methods that have both. The methods disagree on it if two put it in opposite orders, each by more than any stated margin, and it's otherwise too close to tell if one is within that margin. Signs are counted likewise. A percentage is null where the mean size is within the margin. Agreement between methods doesn't show that they're right.", "quantities": [{"quantity": "the reaction energy, in eV", "methods_and_checks": ["Plane-wave PAW DFT on slabs in the DFT code, with no zero-point terms. A learned potential proposed the structures, r²SCAN+rVV10 converged them, and any other method is a single point on those. This sort of step missed our check against measurements. Against 6 measured barriers to the desorption of H₂ from Si, Ge and diamond, and of HCl and HBr from Ge, with zero-point terms added and the lowest of our mechanisms for each, r²SCAN+rVV10 was off by 0.33 eV on average (15% of their mean size), and too high in 4. On the same structures the error was 0.34 eV (15%) in HSE06-D3(BJ), 0.43 eV (19%) in rev-vdW-DF2, 0.49 eV (21%) in RPBE. Of 8 differences over 0.3 eV between those cases, r²SCAN+rVV10 had the right sign in 8, and was off by 0.63 eV (39%) on average. Most of the references rest on desorption peaks with an assumed prefactor, and are uncertain by about 15%. The largest misses, on diamond, are each for one mechanism. RPBE has no dispersion term, so can put a state that dispersion binds, as it does a large adsorbed molecule, far too high. The methods' agreement is therefore also counted without it."], "members": [{"member": "Cl* + H* → HCl(g), at neighbouring atoms of two dimers in one row (Si–Cl and Si–H)", "r²SCAN+rVV10": 3.16, "HSE06-D3(BJ)": 3.15, "rev-vdW-DF2": 3.09, "RPBE": 2.75}, {"member": "H* + H* → H₂(g), at neighbouring atoms of two dimers in one row (Si–H and Si–H)", "r²SCAN+rVV10": 2.3, "HSE06-D3(BJ)": 2.32, "rev-vdW-DF2": 2.22, "RPBE": 2.07}], "agreement": {"margin": 0.03, "all methods but RPBE": {"on_each_member's_sign": {"agree": 2, "disagree": 0}, "on_each_pair's_order": {"agree": 1, "disagree": 0}}, "all methods": {"on_each_member's_sign": {"agree": 2, "disagree": 0}, "on_each_pair's_order": {"agree": 1, "disagree": 0}}, "HSE06-D3(BJ) against r²SCAN+rVV10": {"on_each_member's_sign": {"agree": 2, "disagree": 0}, "on_each_pair's_order": {"agree": 1, "disagree": 0}, "mean_difference": 0.005, "mean_absolute_difference_as_percent_of_the_mean_size": 0.5, "mean_absolute_difference_in_changes_between_members_as_percent_of_their_mean_size": 3.5}, "rev-vdW-DF2 against r²SCAN+rVV10": {"on_each_member's_sign": {"agree": 2, "disagree": 0}, "on_each_pair's_order": {"agree": 1, "disagree": 0}, "mean_difference": -0.075, "mean_absolute_difference_as_percent_of_the_mean_size": 2.7, "mean_absolute_difference_in_changes_between_members_as_percent_of_their_mean_size": 1.2}, "RPBE against r²SCAN+rVV10": {"on_each_member's_sign": {"agree": 2, "disagree": 0}, "on_each_pair's_order": {"agree": 1, "disagree": 0}, "mean_difference": -0.32, "mean_absolute_difference_as_percent_of_the_mean_size": 11.7, "mean_absolute_difference_in_changes_between_members_as_percent_of_their_mean_size": 20.9}}}]}